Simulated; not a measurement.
{"formula": "TbNpPo4", "space_group": "Imm2", "property": "electric field gradients and quadrupole couplings", "method": {"name": "r²SCAN+rVV10", "program": "our DFT code", "known_error": "In our tests on 74 crystals, none a known magnet or with a U, 83 quadrupole couplings lay typically 10% from the measured ones, but small ones can be far off, and in four salts with nearly degenerate d orbitals Fe's Mössbauer splittings were mostly 1.6 to 3 times too large."}, "notes": ["The gradients are for atoms at rest. Vzz is the tensor's principal value of largest size. A site's number counts its element's sites in the structure's order.", "Spin–orbit coupling is left out, which can move the gradients at and beside Np and Po. In our tests it moved some heavy elements' by next to nothing, and Bi's in Bi₂Se₃ by over half.", "We haven't compared a gradient at Po1, Po2 and Po3 with measurement, so the known error doesn't cover it.", "The gradients are those of the magnetic state, whose order, uneven filling of the orbitals or slight distortion can give a site a gradient or an asymmetry that the structure's symmetry forbids. Where it makes a site's atoms differ, the largest is given.", "In our tests on five metals of lanthanides with 4f in the core, each relaxed in both codes, our DFT code's and VASP's gradients at atoms other than the lanthanide and Pt differed by up to a quarter, and small ones and their asymmetries by more.", "The remaining notes are on the crystal's structure and ground state.", "Nearly all the compounds of Po from which the hull is built are copies of like elements' compounds, so a missing competing phase is likelier than usual.", "Tb is calculated as trivalent, with its 4f electrons held in the core, so their moment and levels are left out. Its PAW file is pslibrary's, regenerated with an added f projector that was set by agreement with VASP.", "A partly filled 5f shell has several states in r²SCAN, and a calculation can end in one that is up to 0.1 eV per atom above the lowest, with another gap and another ranking of the magnetic orders. In our tests, r²SCAN's volumes for metals with moments on uranium, plutonium or americium ran from 6% too small to 15% too large.", "The ground state's moments on neptunium are the spins alone, without the orbital moments that spin–orbit coupling brings. The real moments on neptunium, and their order, may be quite different, and in many such metals they vanish.", "DFT can miss strong correlation in the 5f bands of neptunium, so the real states at the Fermi level may be quite different.", "The ground state's values with spin–orbit coupling are our DFT code's without it, plus the changes that VASP finds in r²SCAN, since our DFT code can't add it with our PAW files that hold 4f electrons in the core.", "r²SCAN+rVV10 can give a metal moments that are too large, or that the real one lacks, and can choose the wrong order."], "caution": "Some of these results are doubtful; see the notes after them.", "values": {"sites": {"Tb": {"Vzz_1e21_V_per_m2": null}, "Np": {"Vzz_1e21_V_per_m2": null}, "Po1": {"Vzz_1e21_V_per_m2": -2.39, "asymmetry": 0.55, "Vzz_axis": "along a"}, "Po2": {"Vzz_1e21_V_per_m2": -9.47, "asymmetry": 0.85, "Vzz_axis": "along c"}, "Po3": {"Vzz_1e21_V_per_m2": 113, "asymmetry": 0.11, "Vzz_axis": "along b (towards a neighbouring Po)"}}}, "structure": {"cell": {"a": 4.324, "b": 6.333, "c": 14.701}, "sites": [["Tb", "2a", 0, 0, 0], ["Np", "2a", 0, 0, 0.278], ["Po", "2b", 0, 0.5, 0.3453], ["Po", "2b", 0, 0.5, 0.9369], ["Po", "4d", 0, 0.2521, 0.639]], "relaxed_in": "r²SCAN+rVV10", "starting_structure": "a guess, made by putting other elements into another crystal's structure, with its cell estimated from like compounds, by learned potentials and a fit to DFT's volumes"}, "ground_state": {"method": "r²SCAN+rVV10", "program": "our DFT code", "energy_above_hull_meV_per_atom": 24, "magnetic_order_without_4f_moments": "ferromagnetic", "kind_of_order_is_decided_in_this_method": false}, "notes_on_the_results": {"notes": ["In 10²¹ V/m², Vzz comes out as +4.12 (asymmetry 0.56) at Tb. That isn't given as a value, since the 4f electrons are frozen as a round shell, which leaves out their own gradient.", "In 10²¹ V/m², Vzz comes out as +5.25 (asymmetry 0.02) at Np. That isn't given as a value, since the f shell may be partly filled, and this calculation can't be relied on for which of its orbitals are filled.", "At Po1, a coarser mesh of k-points changes the gradient by 19%.", "By Löwdin's projections, Po1's p orbital along the axis of Vzz holds 1.49 electrons, and the two across it 1.47 each on average; Po2's p orbital along the axis of Vzz holds 1.48 electrons, and the two across it 1.46 each on average; Po3's p orbital along the axis of Vzz holds 1.14 electrons, and the two across it 1.53 each on average. These counts move charge from anions to cations, so they compare only between sites with like neighbours, and to about 0.03 electron. In our tests such counts followed large changes of a gradient, but not always those of about 10%.", "Where the asymmetry is near 1, Vzz's sign and axis say little.", "The remaining notes are on the crystal's structure and ground state.", "One compound that might be among its lowest competing phases, Np₂Po₃ (structure by analogy, space group I-42d, with 40 atoms in its primitive cell), went uncalculated, so the energy above the hull may be too low.", "The magnetic order is undecided, since the lowest states are too close to rank with confidence.", "A distortion to a lower symmetry shifts atoms by up to 0.03 Å, which is averaged out in the structure that is given."]}, "run_times": {"this_property": ["Our DFT code, r²SCAN+rVV10 single point with electric field gradients, 2 runs (12 atoms, spin-polarised): 2.8 min (225 k-points) and 9.6 min (576 k-points) on 16 vCPUs.", "Our DFT code, r²SCAN+rVV10 single point (12 atoms, 225 k-points, spin-polarised): 4.6 min on 16 vCPUs (Intel Xeon).", "Together these used 4.5 vCPU-hours."]}}